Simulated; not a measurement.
{"formula": "K3Sr2PaO6", "space_group": "C2/m", "property": "relaxed structure and formation energy", "method": {"name": "r²SCAN", "program": "dft", "known_error": "On compounds of Pa to Cm in our tests, with or without rVV10, it missed over 50 measured formation enthalpies by 0.07 to 0.08 eV per atom and 147 volumes by 2.2% on average. Its competing phases and elements may have used any of our builds. Put on one zero, their energies agreed within 0.13 meV per atom in nine of ten, but about one magnetic run in fifty ended in another state."}, "notes": ["A learned potential took the relaxation's first steps, and DFT finished it. No distortion of lower symmetry was looked for, except any that an order of spins or orbitals brings, so the crystal may be unstable against one.", "The values with spin–orbit coupling rest on a further run, with no atom moved. All the others leave it out. With Pa to Cm we haven't tested the coupling's effect on the formation energy against measurement, and it can differ much between functionals and between programs.", "The hull is built from a list of measured and predicted phases of these elements, in the same method. Most of those were relaxed by a learned potential and then loosely by DFT, which in a few left the potential's cell as it was.", "In our tests the cohesive energies of Th to Cm missed by up to 1 eV per atom.", "A label such as K1 counts that element's sites, in the structure's order.", "The formation energy is relative to bcc K, fcc Sr (ferromagnetic in r²SCAN, unlike the real metal; the moments lower that metal by about 8 meV per Sr atom), tetragonal Pa and O₂ molecules.", "Our list of phases has no other structure of this formula, so none was compared.", "Few compounds of Pa have been made, so a missing competing phase is likelier than usual.", "Protactinium has no stable isotope, so this crystal is radioactive.", "Where empty 5f levels set the gap, that in r²SCAN can be far narrower than a hybrid functional's, and we haven't tested it against measurement.", "With spin–orbit coupling a gap in r²SCAN is usually too narrow, so it needn't be nearer the real one than the gap without."], "values": {"formation_energy_eV_per_atom": -2.829, "energy_above_hull_meV_per_atom": 0, "cohesive_energy_eV_per_atom": 5.29, "band_gap_eV": 3.93, "gap_is_direct": false, "least_direct_gap_eV": 3.97, "density_g_per_cm3": 4.81, "volume_Å3_per_atom": 17.82, "magnetic_order": "none", "formation_energy_with_spin_orbit_eV_per_atom": -2.839, "band_gap_with_spin_orbit_eV": 3.66, "least_direct_gap_with_spin_orbit_eV": 3.7, "dimensions_of_bonding": 3, "is_polar": false, "nearest_neighbours_Å": {"Pa–O": 2.21, "Sr–O": 2.54, "K–O": 2.75}, "neighbours": {"K1": "6 O (4 at 2.75 and 2 at 3.03 Å) [KO₆ octahedron, uneven bonds, angles 72 to 108°]", "K2": "6 O (2 at 2.75, 2 at 2.76 and 2 at 3.00 Å) [KO₆ octahedron, angles 71 to 102°]", "Sr": "6 O at 2.54 Å [SrO₆ octahedron, angles 73 to 100°]", "Pa": "6 O at 2.21 Å [PaO₆ octahedron, angles 87 to 93°]", "O1": "1 Pa at 2.21 Å, 2 Sr at 2.54 Å and 3 K (2 at 2.76 and 1 at 3.03 Å)", "O2": "1 Pa at 2.21 Å, 2 Sr at 2.54 Å and 3 K (2 at 2.75 and 1 at 3.00 Å)"}, "shortest_distances_of_other_pairs_Å": {"K–K": 3.62, "Sr–Sr": 3.64, "Sr–Pa": 3.64, "K–Sr": 3.74, "K–Pa": 3.74}, "lowest_mixture_of_other_formulas": [{"formula": "K3PaO4", "space_group": "P2/c", "share_of_atoms": 0.667, "formation_energy_eV_per_atom": -2.691, "structure_is_by_analogy": true}, {"formula": "SrO", "space_group": "Fm-3m", "share_of_atoms": 0.333, "formation_energy_eV_per_atom": -2.976, "structure_is_from": "the Materials Project"}], "energy_above_that_mixture_meV_per_atom": -44}, "structure": {"cell": {"a": 6.317, "b": 10.929, "c": 6.547, "beta": 108.88}, "sites": [["K", "2a", 0, 0, 0], ["K", "4g", 0, 0.3315, 0], ["Sr", "4h", 0, 0.1666, 0.5], ["Pa", "2d", 0, 0.5, 0.5], ["O", "4i", 0.271, 0, 0.6928], ["O", "8j", 0.2121, 0.3527, 0.6945]], "relaxed_in": "r²SCAN", "before_relaxation": {"source": "a calculated one from the Alexandria database", "space_group": "C2/m", "cell": {"a": 6.369, "b": 11.022, "c": 6.627, "beta": 108.85}, "sites": [["K", "2a", 0, 0, 0], ["K", "4g", 0, 0.3331, 0], ["Sr", "4h", 0, 0.1667, 0.5], ["Pa", "2d", 0, 0.5, 0.5], ["O", "4i", 0.2714, 0, 0.6911], ["O", "8j", 0.2113, 0.3533, 0.6934]]}}, "notes_on_the_results": {"notes": ["Through its 6 O, Sr shares edges with 3 Sr and 3 Pa. Through its 6 O, Pa shares edges with 6 Sr. That count leaves out K.", "The relaxed crystal is itself among the listed phases, one from Alexandria.", "No moments survive from a start with parallel spins.", "The band gap is indirect, from the zone-boundary point k = (0, 1, 0) to the zone-boundary point k = (0, 1, 0.5). The least direct gap lies at a point near k = (0.7, 0, −0.26). Here k is in the reciprocal axes of the conventional cell."]}, "run_times": {"relaxation_and_ground_state": ["The learned potential PET-MAD, first guess at the structure, which DFT may not use (12 atoms): 13 s on 4 vCPUs (AMD EPYC).", "r²SCAN single point, 3 runs (12 atoms): from 13 s (30 k-points) to 24 s (192 k-points) on 4 vCPUs, summing to 54 s.", "r²SCAN relaxation (12 atoms, 45 k-points, 5 steps): 16 s on 4 vCPUs (AMD EPYC).", "r²SCAN single point with band energies (12 atoms, 45 k-points, bands at 85 k-points): 9 s on 16 vCPUs (AMD EPYC).", "r²SCAN single point with band energies (12 atoms, 45 k-points, bands at 28 k-points): 21 s on 4 vCPUs (Intel Xeon).", "r²SCAN+SOC single point with band energies, 2 runs (12 atoms, 30 k-points): 9 s (bands at 12 k-points) and 20 s (with a search for the band edges over many further k-points) on 16 vCPUs (AMD EPYC).", "Together these used 17 vCPU-minutes."]}}